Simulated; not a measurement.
{"formula": "Y3Nb2Al9", "space_group": "Immm", "property": "electric field gradients and quadrupole couplings", "method": {"name": "r²SCAN", "program": "dft", "known_error": "In our tests on 74 crystals, 83 quadrupole couplings of various elements lay typically 10% from the measured ones, and within 25% four times in five, though small ones can be far off."}, "notes": ["The gradients are for atoms at rest. Vzz is the tensor's principal value of largest size. A coupling is the size of eQVzz/h, for the isotope's tabulated quadrupole moment Q (Stone, IAEA, INDC(NDS)-0833, 2021). A site's number counts its element's sites in the structure's order."], "caution": "Some of these results are doubtful; see the notes after them.", "structure": {"cell": {"a": 4.278, "b": 9.662, "c": 13.378}, "sites": [["Y", "2a", 0, 0, 0], ["Y", "4i", 0, 0, 0.2995], ["Nb", "4h", 0, 0.1853, 0.5], ["Al", "2d", 0.5, 0, 0.5], ["Al", "8l", 0, 0.2819, 0.1348], ["Al", "8l", 0, 0.3632, 0.3416]], "relaxed_in": "r²SCAN", "starting_structure": "a calculated one from the Alexandria database"}, "values": {"sites": {"Y1": {"Vzz_1e21_V_per_m2": -2.27, "asymmetry": 0.33}, "Y2": {"Vzz_1e21_V_per_m2": -6.72, "asymmetry": 0.05}, "Nb": {"Vzz_1e21_V_per_m2": 9.26, "asymmetry": 0.55, "isotope": "93Nb", "quadrupole_coupling_size_MHz": 71.7, "highest_NQR_line_MHz": 11.6}, "Al1": {"Vzz_1e21_V_per_m2": 3.29, "asymmetry": 0.8, "Vzz_axis": "along c", "isotope": "27Al", "quadrupole_coupling_size_MHz": 11.7, "highest_NQR_line_MHz": 3.19}, "Al2": {"Vzz_1e21_V_per_m2": -1.78, "asymmetry": 0.03, "Vzz_axis": "along a", "isotope": "27Al", "quadrupole_coupling_size_MHz": 6.33, "highest_NQR_line_MHz": 1.9}, "Al3": {"Vzz_1e21_V_per_m2": -1.97, "asymmetry": 0.85, "Vzz_axis": "towards a neighbouring Nb", "isotope": "27Al", "quadrupole_coupling_size_MHz": 7.0, "highest_NQR_line_MHz": 1.9}}}, "ground_state": {"method": "r²SCAN", "program": "dft", "energy_above_hull_meV_per_atom": 111, "magnetic_order": "none"}, "notes_on_the_results": {"notes": ["By Löwdin's projections, Al1's p orbital along the axis of Vzz holds 0.65 electrons, and the two across it 0.82 each on average; Al2's p orbital along the axis of Vzz holds 0.79 electrons, and the two across it 0.74 each on average; Al3's p orbital along the axis of Vzz holds 0.85 electrons, and the two across it 0.75 each on average. These counts move charge from anions to cations, so they compare only between sites with like neighbours, and to about 0.03 electron. In our tests an imbalance of under 0.2 electron followed the gradient poorly.", "At Y1, Y2 and Nb, a coarser mesh of k-points may change the gradient by up to a quarter, or by 0.04 × 10²¹ V/m² where it is small.", "Where the asymmetry is near 1, Vzz's sign and axis say little."]}, "run_times": {"this_property": ["r²SCAN single point with electric field gradients, 2 runs (14 atoms): 7 s (324 k-points) and 8 s (675 k-points) on 16 vCPUs (AMD EPYC).", "r²SCAN single point (14 atoms, 324 k-points): 8 s on 16 vCPUs (AMD EPYC).", "Together these used 6.1 vCPU-minutes."]}}